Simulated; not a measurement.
{"formula": "Mg2Sn3O8", "space_group": "C2/m", "property": "phonon spectrum", "method": {"name": "harmonic phonons by finite displacements in r²SCAN", "program": "The DFT code for the forces and phonopy 4.13 for the interpolation, with our own scripts for the force constants and sums", "known_error": "In our tests of r²SCAN on insulators without moments, the highest optical frequency at Γ, without any longitudinal shift, was typically 1.3% from the measured one (91 crystals) and the entropy at 298 K 1.2% (62), with nine in ten within about 6 and 4%, but one soft polar mode was 30% too low."}, "notes": ["The force constants are from frozen waves at 6 distinct wavevectors, on a superlattice that is at least 10 Å across.", "The LO–TO splitting is from Born charges and ε∞ found by perturbation theory with r²SCAN.", "The optical frequencies at Γ are without the shift of the longitudinal modes.", "The sums over the modes are given whether or not the crystal survives to each temperature, and leave out anharmonicity and thermal expansion.", "An instability between the calculated wavevectors could be missed, as could a weak one to a uniform strain.", "The Debye temperature is that of a Debye spectrum with the same mean frequency, and can lie far from the usual one, which rests on the sound waves.", "The dispersion's lines are in the reciprocal axes of the conventional cell, and run from Γ up to the wave that doubles the primitive cell. A point with * is interpolated, which is least sure for the lowest branches, and can make a real mode imaginary. At ζ = 0 the longitudinal modes have their shift for that direction.", "Wavevectors q are in the reciprocal axes of the conventional cell.", "The values leave out spin–orbit coupling.", "The remaining notes are on the crystal's structure and ground state.", "The gap in r²SCAN is typically 20 to 30% too narrow, by our tests."], "structure": {"cell": {"a": 10.017, "b": 6.127, "c": 5.353, "beta": 100.27}, "sites": [["Mg", "4i", 0.2951, 0, 0.9226], ["Sn", "2a", 0, 0, 0], ["Sn", "4h", 0, 0.2576, 0.5], ["O", "4i", 0.1046, 0, 0.364], ["O", "4i", 0.3946, 0, 0.6333], ["O", "8j", 0.124, 0.2271, 0.8625]], "relaxed_in": "r²SCAN", "starting_structure": "a calculated one from the Materials Project"}, "values": {"has_imaginary_modes": false, "highest_frequency_cm-1": 714, "optical_frequencies_at_gamma_cm-1": [121, 146, 166, 182, 205, 228, 232, 262, 262, 267, 277, 305, 327, 330, 351, 357, 390, 396, 408, 414, 416, 419, 458, 475, 482, 495, 514, 521, 540, 587, 591, 593, 598, 611, 613, 684], "highest_longitudinal_frequency_at_gamma_cm-1": 711, "frequencies_at_zone_boundary_cm-1": {"q = (1, 0, 0)": [46, 46, 110, 120, 147, 165, 189, 194, 205, 233, 244, 272, 295, 298, 310, 318, 323, 344, 354, 381, 400, 421, 432, 434, 436, 460, 470, 470, 508, 520, 551, 562, 563, 568, 610, 613, 615, 667, 694], "q = (1, 0, 1/2)": [73, 88, 106, 120, 137, 175, 188, 194, 197, 212, 221, 256, 291, 300, 320, 321, 343, 344, 360, 370, 385, 398, 410, 440, 442, 450, 483, 500, 515, 526, 546, 556, 570, 582, 607, 617, 624, 635, 707], "q = (1/2, 1/2, 0)": [80, 93, 98, 130, 145, 146, 200, 201, 235, 250, 256, 256, 264, 268, 286, 307, 348, 348, 382, 383, 389, 412, 415, 444, 450, 462, 476, 493, 516, 530, 540, 571, 578, 596, 603, 614, 615, 660, 684], "q = (0, 0, 1/2)": [88, 100, 102, 107, 124, 171, 183, 196, 217, 229, 254, 265, 265, 289, 296, 326, 328, 364, 366, 385, 389, 396, 404, 441, 447, 462, 488, 491, 506, 537, 538, 548, 567, 570, 610, 623, 624, 662, 695], "q = (1/2, 1/2, 1/2)": [96, 98, 103, 120, 168, 170, 194, 207, 211, 226, 250, 256, 264, 282, 285, 308, 345, 347, 377, 380, 388, 392, 426, 453, 463, 469, 480, 494, 495, 534, 549, 563, 569, 579, 602, 628, 629, 637, 694]}, "dispersion_cm-1": {"(ζ, 0, 0)": {"ζ = 0": [0, 0, 0, 121, 146, 166, 182, 205, 232, 236, 262, 267, 277, 297, 312, 327, 330, 357, 364, 390, 408, 411, 414, 416, 429, 458, 475, 495, 514, 521, 523, 558, 587, 593, 594, 598, 611, 678, 684], "ζ = 1/2*": [32, 40, 92, 115, 138, 165, 186, 205, 210, 237, 252, 273, 286, 297, 318, 320, 327, 342, 362, 386, 403, 413, 420, 435, 437, 455, 461, 495, 500, 524, 538, 553, 577, 584, 605, 606, 613, 671, 691], "ζ = 1": [46, 46, 110, 120, 147, 165, 189, 194, 205, 233, 244, 272, 295, 298, 310, 318, 323, 344, 354, 381, 400, 421, 432, 434, 436, 460, 470, 470, 508, 520, 551, 562, 563, 568, 610, 613, 615, 667, 694]}, "(0, ζ, 0)": {"ζ = 0": [0, 0, 0, 121, 146, 166, 182, 205, 228, 233, 262, 262, 267, 277, 305, 330, 349, 351, 357, 390, 396, 408, 414, 419, 427, 475, 482, 495, 513, 521, 540, 587, 588, 591, 593, 611, 613, 674, 684], "ζ = 1/2*": [64, 81, 105, 139, 140, 152, 199, 201, 236, 239, 252, 263, 264, 277, 280, 307, 341, 362, 375, 384, 388, 412, 422, 440, 457, 457, 484, 485, 517, 530, 541, 569, 577, 593, 602, 606, 633, 656, 686], "ζ = 1": [46, 46, 110, 120, 147, 165, 189, 194, 205, 233, 244, 272, 295, 298, 310, 318, 323, 344, 354, 381, 400, 421, 432, 434, 436, 460, 470, 470, 508, 520, 551, 562, 563, 568, 610, 613, 615, 667, 694]}, "(0, 0, ζ)": {"ζ = 0": [0, 0, 0, 121, 146, 166, 182, 205, 230, 232, 262, 267, 277, 281, 306, 327, 330, 357, 358, 390, 403, 408, 414, 416, 458, 459, 475, 495, 514, 521, 538, 574, 587, 592, 593, 598, 611, 684, 688], "ζ = 1/4*": [50, 55, 107, 123, 136, 138, 177, 209, 214, 250, 255, 267, 271, 285, 298, 327, 329, 360, 363, 393, 396, 397, 405, 431, 451, 460, 486, 495, 499, 533, 540, 560, 575, 578, 607, 608, 619, 673, 693], "ζ = 1/2": [88, 100, 102, 107, 124, 171, 183, 196, 217, 229, 254, 265, 265, 289, 296, 326, 328, 364, 366, 385, 389, 396, 404, 441, 447, 462, 488, 491, 506, 537, 538, 548, 567, 570, 610, 623, 624, 662, 695]}}, "density_of_states": {"bin_width_cm-1": 40, "percent_of_modes": [0, 2, 7, 5, 5, 7, 7, 7, 7, 8, 6, 7, 7, 7, 6, 8, 2, 3]}, "mean_frequency_cm-1": 376, "mean_frequency_by_element_cm-1": {"Mg": 292, "Sn": 213, "O": 458}, "debye_temperature_of_the_mean_frequency_K": 722, "widest_gap_cm-1": 0, "zero_point_energy_meV_per_atom": 69.9, "vibrational_free_energy_meV_per_atom": {"50 K": 70, "100 K": 69, "200 K": 61, "298 K": 47, "600 K": -32, "1000 K": -192}, "vibrational_entropy_J_per_K_mol_atoms": {"50 K": 0.9, "100 K": 3.6, "200 K": 10.7, "298 K": 17.3, "600 K": 32.1, "1000 K": 44.2}, "isochoric_heat_capacity_J_per_K_mol_atoms": {"50 K": 2.1, "100 K": 6.4, "200 K": 14.3, "298 K": 18.7, "600 K": 23.0, "1000 K": 24.2}, "isochoric_specific_heat_at_298_K_J_per_g_K": 0.456, "mean_on_site_force_constant_N_per_m": {"Mg": 136, "Sn": 452, "O": 217}, "rms_displacement_along_one_axis_at_298_K_Å": {"Mg": 0.081, "Sn": 0.065, "O": 0.077}, "rms_displacement_along_one_axis_at_0_K_Å": {"Mg": 0.052, "Sn": 0.031, "O": 0.053}, "rms_displacement_by_axis_at_298_K_Å": {"Mg": {"a": 0.078, "b": 0.08, "c": 0.082}, "Sn": {"a": 0.076, "b": 0.061, "c": 0.058}, "O": {"a": 0.081, "b": 0.075, "c": 0.075}}}, "ground_state": {"method": "r²SCAN", "program": "dft", "energy_above_hull_meV_per_atom": 90, "magnetic_order": "none"}, "notes_on_the_results": {"notes": ["The zone's boundary is listed only where a wave doubles the cell. The softest mode there has 76% of its kinetic energy on Sn and 22% on O, and moves the atoms mostly along b.", "The spectrum has no gap wider than 6 cm⁻¹.", "The remaining notes are on the crystal's structure and ground state.", "Another structure of this formula, one from the Materials Project in space group P6_3mc, lies 24 meV per atom below the crystal."]}, "run_times": {"this_property": ["r²SCAN single point, 27 runs (13 atoms, 128 k-points): 18 to 25 s each on 4 vCPUs (AMD EPYC), summing to 10 min.", "r²SCAN single point, 79 runs (26 atoms, 64 k-points): 9 to 18 s each on 16 vCPUs, summing to 20 min.", "r²SCAN DFPT permittivity and Born charges with their ground state (13 atoms, 60 k-points, further k-points of its own for the field's response): 15 s on 16 vCPUs (AMD EPYC).", "phonopy, phonon spectrum and thermal properties from given force constants (13 atoms): 4 s on 4 vCPUs (AMD EPYC).", "phonopy, phonon density of states from given force constants (13 atoms): 3 s on 4 vCPUs (AMD EPYC).", "phonopy, phonon dispersion from given force constants (13 atoms): 2 s on 4 vCPUs (AMD EPYC).", "Together these used 6.0 vCPU-hours."]}}